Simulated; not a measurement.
{"formula": "Ca2CuAg", "space_group": "Amm2", "property": "electric field gradients and quadrupole couplings", "method": {"name": "r²SCAN", "program": "dft", "known_error": "In our tests on 74 crystals, 83 quadrupole couplings of various elements lay typically 10% from the measured ones, and within 25% four times in five, though small ones can be far off."}, "notes": ["The gradients are for atoms at rest. Vzz is the tensor's principal value of largest size. A coupling is the size of eQVzz/h, for the isotope's tabulated quadrupole moment Q (Stone, IAEA, INDC(NDS)-0833, 2021). A site's number counts its element's sites in the structure's order."], "caution": "Some of these results are doubtful; see the notes after them.", "structure": {"cell": {"a": 4.427, "b": 4.153, "c": 10.998}, "sites": [["Ca", "2a", 0, 0, 0], ["Ca", "2b", 0.5, 0, 0.2842], ["Cu", "2a", 0, 0, 0.7085], ["Ag", "2b", 0.5, 0, 0.5769]], "relaxed_in": "r²SCAN", "starting_structure": "a calculated one from the Materials Project"}, "values": {"sites": {"Ca1": {"Vzz_1e21_V_per_m2": 0.71, "asymmetry": 0.98, "isotope": "43Ca", "quadrupole_coupling_size_MHz": 0.705, "highest_NQR_line_MHz": 0.136}, "Ca2": {"Vzz_1e21_V_per_m2": -0.59, "asymmetry": 0.25, "isotope": "43Ca", "quadrupole_coupling_size_MHz": 0.579, "highest_NQR_line_MHz": 0.123}, "Cu": {"Vzz_1e21_V_per_m2": -2.65, "asymmetry": 0.87, "Vzz_axis": "along a", "isotope": "63Cu", "quadrupole_coupling_size_MHz": 14.1, "highest_NQR_line_MHz": 7.89}, "Ag": {"Vzz_1e21_V_per_m2": 5.64, "asymmetry": 0.93}}}, "ground_state": {"method": "r²SCAN", "program": "dft", "energy_above_hull_meV_per_atom": 20, "magnetic_order": "none"}, "notes_on_the_results": {"notes": ["By Löwdin's projections, Cu's d orbitals hold 9.81 electrons, and dxy + dx²−y² − (dxz + dyz)/2 − dz² is 0.00, with z along the axis of Vzz. These counts move charge from anions to cations, so they compare only between sites with like neighbours, and to about 0.03 electron. A positive imbalance makes Vzz more positive, but uneven p orbitals, which aren't counted, often outweigh it.", "At Ca1, Ca2 and Ag, a coarser mesh of k-points may change the gradient by up to a quarter, or by 0.04 × 10²¹ V/m² where it is small.", "Where the asymmetry is near 1, Vzz's sign and axis say little."]}, "run_times": {"this_property": ["r²SCAN single point with electric field gradients, 2 runs (4 atoms): 22 s (3,840 k-points) and 52 s (10,164 k-points) on 16 vCPUs (AMD EPYC).", "r²SCAN single point (4 atoms, 2,112 k-points): 50 s on 4 vCPUs (AMD EPYC).", "Together these used 23 vCPU-minutes."]}}